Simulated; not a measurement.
{"formula": "Rb3Na2MgF9", "space_group": "P-3m1", "property": "relaxed structure and formation energy", "method": {"name": "r²SCAN", "program": "dft", "known_error": "On oxides and halides in our tests, it missed measured formation enthalpies by 0.07 eV per atom and volumes by 1% on average. Its competing phases and elements may have used any of our builds. Put on one zero, their energies agreed within 0.13 meV per atom in nine of ten, but about one magnetic run in fifty ended in another state."}, "notes": ["A learned potential took the relaxation's first steps, and DFT finished it. No distortion of lower symmetry was looked for, except any that an order of spins or orbitals brings, so the crystal may be unstable against one.", "The hull is built from a list of measured and predicted phases of these elements, in the same method. Most of those were relaxed by a learned potential and then loosely by DFT, which in a few left the potential's cell as it was.", "The states at the Fermi level are averaged over about 0.1 eV.", "A label such as Rb1 counts that element's sites, in the structure's order.", "The formation energy is relative to bcc Rb, bcc Na, hcp Mg and F₂ molecules.", "Our list of phases has no other structure of this formula, so none was compared.", "r²SCAN can give a metal moments that are too large, or that the real one lacks, and can choose the wrong order."], "caution": "Some of these results are doubtful; see the notes after them.", "structure": {"cell": {"a": 5.931, "c": 7.679}, "sites": [["Rb", "1a", 0, 0, 0], ["Rb", "2d", "1/3", "2/3", 0.3316], ["Na", "2d", "1/3", "2/3", 0.8101], ["Mg", "1b", 0, 0, 0.5], ["F", "3e", 0.5, 0, 0], ["F", "6i", 0.1551, 0.8449, 0.6497]], "relaxed_in": "r²SCAN", "before_relaxation": {"source": "a calculated one from the Alexandria database", "space_group": "P-3m1", "cell": {"a": 6.109, "c": 7.716}, "sites": [["Rb", "1a", 0, 0, 0], ["Rb", "2d", "1/3", "2/3", 0.3246], ["Na", "2d", "1/3", "2/3", 0.8121], ["Mg", "1b", 0, 0, 0.5], ["F", "3e", 0.5, 0, 0], ["F", "6i", 0.1541, 0.8459, 0.6491]]}}, "values": {"formation_energy_eV_per_atom": -2.718, "energy_above_hull_meV_per_atom": 64, "cohesive_energy_eV_per_atom": 3.65, "band_gap_eV": 0.0, "states_at_fermi_level_per_eV_per_atom": 0.91, "unenhanced_sommerfeld_coefficient_mJ_per_K2_per_mol_of_atoms": 2.13, "density_g_per_cm3": 3.53, "volume_Å3_per_atom": 15.6, "magnetic_order": "ferromagnetic", "kind_of_order_is_decided_in_this_method": true, "net_moment_μB_per_formula_unit": 2.0, "dimensions_of_bonding": 3, "is_polar": false, "nearest_neighbours_Å": {"Mg–F": 1.97, "Na–F": 2.21, "Rb–F": 2.97}, "neighbours": {"Rb1": "12 F (6 at 2.97 and 6 at 3.13 Å) [RbF₁₂ cuboctahedron]", "Rb2": "12 F (6 at 2.97, 3 at 3.05 and 3 at 3.07 Å) [RbF₁₂ cuboctahedron]", "Na": "6 F (3 at 2.21 and 3 at 2.25 Å) [NaF₆ octahedron, angles 82 to 93°]", "Mg": "6 F at 1.97 Å [MgF₆ octahedron]", "F1": "2 Na at 2.25 Å (180° apart) and 4 Rb (2 at 2.97 and 2 at 3.07 Å)", "F2": "1 Mg at 1.97 Å, 1 Na at 2.21 Å and 4 Rb (2 at 2.97, 1 at 3.05 and 1 at 3.13 Å)"}, "shortest_distances_of_other_pairs_Å": {"Rb–Na": 3.59, "Rb–Mg": 3.66}, "lowest_mixture_of_other_formulas": [{"formula": "RbF2", "space_group": "I4/mmm", "share_of_atoms": 0.4, "formation_energy_eV_per_atom": -2.038, "structure_is_from": "Alexandria"}, {"formula": "RbMgF3", "space_group": "Pm-3m", "share_of_atoms": 0.333, "formation_energy_eV_per_atom": -3.541, "structure_is_from": "the Materials Project"}, {"formula": "NaF", "space_group": "Fm-3m", "share_of_atoms": 0.267, "formation_energy_eV_per_atom": -2.951, "structure_is_from": "the Materials Project"}], "energy_above_that_mixture_meV_per_atom": 64}, "notes_on_the_results": {"notes": ["Through its 6 F, Na shares corners with 3 Na (Na–F–Na 180°) and 3 Mg. Through its 6 F, Mg shares corners with 6 Na. That count leaves out Rb.", "Its Fermi level lies about 0.2 eV below a gap of about 7.8 eV, with 2 holes between them for every 15 atoms. The crystal's carriers and moments are those of holes in its anions' p bands. A functional without exact exchange spreads such holes too far, and so can a hybrid on the same symmetric structure. A real crystal would probably trap them, on single anions or in bonds between two, and not be a magnetic metal."]}, "run_times": {"relaxation_and_ground_state": ["The learned potential PET-MAD, first guess at the structure, which DFT may not use (15 atoms): 10 s on 4 vCPUs (Intel Xeon).", "r²SCAN single point, 3 runs (15 atoms): from 19 s (36 k-points, spin-polarised) to 35 s (144 k-points, spin-polarised, light settings) on 4 vCPUs (Intel Xeon), summing to 77 s.", "r²SCAN single point, 8 runs (spin-polarised): from 16 s (15 atoms, 144 k-points, light settings) to 41 s (30 atoms, 72 k-points, light settings) on 16 vCPUs (Intel Xeon), summing to 3.6 min.", "r²SCAN relaxation, 2 runs (144 k-points, spin-polarised): 17 s (15 atoms, 6 steps) and 24 s (30 atoms, 4 steps) on 16 vCPUs (Intel Xeon).", "r²SCAN single point with band energies, 2 runs (15 atoms, 486 k-points, spin-polarised): 13 s (bands at 13 k-points) and 36 s (bands at 117 k-points) on 16 vCPUs (Intel Xeon).", "Together these used 87 vCPU-minutes."]}}